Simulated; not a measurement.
{"formula": "SrCoF6", "space_group": "C2/m", "property": "effective masses", "method": {"name": "r²SCAN+U without spin–orbit coupling or phonons, as the bare bands' conductivity masses, averaged over each edge's carriers at 300 K", "program": "The DFT code and BoltzTraP2 26.3.1"}, "notes": ["A carrier's mass is the harmonic mean over directions.", "The distance to the next band is the least at one k-point, among the states within 0.1 eV of the edge.", "The masses are averaged over magnetic domains.", "The moments are held in their order, which a real crystal may have lost at 300 K. Another order, even of nearly the same energy, can halve or double a heavy mass.", "Values are capped at 50 mₑ. A heavier mass is only rough, and the interpolation's noise can make it far too light.", "These masses can depend strongly on the U, and with the same U two codes differed by a quarter in one of our tests. Real carriers in such a crystal may hop as small polarons, which are left out.", "The remaining notes are on the crystal's structure and ground state.", "In our tests on five chlorides and bromides, the gap in r²SCAN with a U was up to 1.5 eV too narrow. We have tested no fluoride, whose gap may be several eV too narrow.", "r²SCAN+U can choose the wrong magnetic order, or give one to a crystal that really has none.", "With a U, an order of the d orbitals can distort a crystal far more than it really does."], "caution": "Some of these results are doubtful; see the notes after them.", "values": {"electron_mass_mₑ": "over 50", "electron_masses_by_direction_mₑ": {"at 27° from the normal to the bc plane": "over 50", "at 27° from c": "over 50", "along b": "over 50"}, "electron_density_of_states_mass_mₑ": 27, "effective_density_of_conduction_states_at_300_K_per_cm3": 3.6e+21, "distance_to_the_next_conduction_band_of_its_spin_eV": 0.38, "hole_mass_mₑ": 6.8, "hole_masses_by_direction_mₑ": {"along b": 4.6, "at 24° from a": 5.8, "at 24° from the normal to the ab plane": 20}, "hole_density_of_states_mass_mₑ": 7.3, "effective_density_of_valence_states_at_300_K_per_cm3": 4.9e+20, "distance_to_the_next_valence_band_of_its_spin_eV": 0.21}, "structure": {"cell": {"a": 6.077, "b": 7.145, "c": 4.614, "beta": 104.02}, "sites": [["Sr", "2a", 0, 0, 0], ["Co", "2d", 0, 0.5, 0.5], ["F", "4i", 0.2224, 0, 0.5705], ["F", "8j", 0.1037, 0.3272, 0.7767]], "relaxed_in": "r²SCAN+U (U = 2.3 eV on Co)", "starting_structure": "a calculated one, made by putting other elements into a structure from the Materials Project or the Crystallography Open Database and relaxing it with the learned potential PET-OMat"}, "ground_state": {"method": "r²SCAN+U", "program": "dft", "energy_above_hull_meV_per_atom": 0, "magnetic_order": "antiferromagnetic"}, "notes_on_the_results": {"notes": ["Electrons: 61 mₑ at 27° from the normal to the bc plane, 220 at 27° from c and 260 along b, with a harmonic mean of 120. Their density-of-states mass, with all bands and valleys, is 27.2 mₑ. At the edge's own wavevector, the next band of its spin lies 0.51 eV higher. Among the states within 0.1 eV of the edge, that vertical distance falls to about 0.38 eV.", "The gap of these bands, 2.06 eV, is well under HSE06's, 3.66, but HSE06 can overstate the gaps of such compounds, so either may be the nearer.", "The magnetic cell is twice as large as the crystal's primitive cell. That folds the bands, so the next band can be the same one, brought from another wavevector.", "The remaining notes are on the crystal's structure and ground state.", "The crystal's structure is within 0.1 Å of space group R-3m.", "The crystal's relaxation began in space group R-3m with 8 atoms in the primitive cell, and didn't keep that symmetry."], "on_the_method": {"known_error": "We have no test on magnets or on bands as narrow as its electrons' and holes', whose masses depend strongly on the functional and the U, and whose real carriers often hop as small polarons."}}, "run_times": {"this_property": ["r²SCAN+U single point with band energies, 4 runs (16 atoms, 216 k-points, spin-polarised): from 36 s (bands at 287 k-points) to 58 s (bands at 136 k-points) on 16 vCPUs, summing to 3.0 min.", "BoltzTraP2, band interpolation and Boltzmann transport (16 atoms, 12 bands, 395 irreducible k-points): 5 s on 4 vCPUs (AMD EPYC).", "Together these used 49 vCPU-minutes."]}}